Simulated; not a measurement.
{"formula": "Sr2Cu(AsO4)2", "space_group": "C2/m", "property": "electronic permittivity and Born charges", "method": {"name": "HSE06 perturbation theory, with the ions held, on the structure from r²SCAN, in its magnetic order and averaged over that order's domains", "program": "dft", "known_error": "In our tests of HSE06 on 15 magnetic insulators, beside four in which it gave no value or didn't finish, the electronic permittivity was typically 6% from the measured one, and no crystal's mean error was much over 10%, except in two compounds of Eu, whose values were 20 and 51% too high."}, "notes": ["The indices and the reflectance, at normal incidence, hold well below the gap and above the vibrations, and the polarisability is by Clausius and Mossotti's relation. A single permittivity is a mean over directions, and the single index and the reflectance follow from the mean electronic permittivity. The principal indices are listed lowest first, and the birefringence is their spread.", "Tensors have x along a and y in the plane of a and b, and a Born tensor is that of the atom at its site's listed position, with a row for each direction of the field. An element's sites are numbered in the structure's order.", "The structure's stability wasn't tested in HSE06.", "The remaining notes are on the crystal's structure and ground state.", "r²SCAN can choose the wrong magnetic order, or give one to a crystal that really has none."], "caution": "The crystal's structure or ground state is in some doubt; see the notes after the results.", "structure": {"cell": {"a": 11.817, "b": 5.251, "c": 6.806, "beta": 108.71}, "sites": [["Sr", "4i", 0.3316, 0, 0.2761], ["Cu", "2a", 0, 0, 0], ["As", "4i", 0.3555, 0, 0.7871], ["O", "4i", 0.214, 0, 0.627], ["O", "4i", 0.4518, 0, 0.6553], ["O", "8j", 0.1294, 0.2437, 0.0506]], "relaxed_in": "r²SCAN", "starting_structure": "a calculated one, made by putting other elements into a structure from the Materials Project or the Crystallography Open Database and relaxing it with the learned potential PET-OMat"}, "values": {"electronic_permittivity": 2.82, "refractive_index": 1.68, "principal_refractive_indices": [1.636, 1.685, 1.711], "birefringence": 0.075, "reflectance_below_the_gap": 0.064, "electronic_polarisability_Å3_per_formula_unit": 18.0, "electronic_permittivity_tensor": [[2.81, 0, 0.06], [0, 2.93, 0], [0.06, 0, 2.71]], "born_charges_e": [{"site": "Sr", "mean": 2.48, "tensor": [[2.66, 0, -0.06], [0, 2.19, 0], [-0.12, 0, 2.58]]}, {"site": "Cu", "mean": 1.88, "tensor": [[2.02, 0, 0.43], [0, 2.73, 0], [0.8, 0, 0.88]]}, {"site": "As", "mean": 3.16, "tensor": [[2.8, 0, 0.25], [0, 3.45, 0], [-0.07, 0, 3.24]]}, {"site": "O1", "mean": -1.57, "tensor": [[-1.54, 0, -0.3], [0, -1.6, 0], [-0.2, 0, -1.55]]}, {"site": "O2", "mean": -1.63, "tensor": [[-2.1, 0, 0.19], [0, -1.01, 0], [0.24, 0, -1.78]]}, {"site": "O3", "mean": -1.69, "tensor": [[-1.42, -0.18, -0.15], [-0.22, -2.2, -0.49], [-0.12, -0.4, -1.46]]}]}, "ground_state": {"method": "r²SCAN", "program": "dft", "energy_above_hull_meV_per_atom": 8, "magnetic_order": "antiferromagnetic"}, "notes_on_the_results": {"notes": ["The remaining notes are on the crystal's structure and ground state.", "Without a U, the gap in r²SCAN of a compound with moments on an open d shell can be several times too narrow."]}, "run_times": {"this_property": ["HSE06 single point (26 atoms, 12 k-points, spin-polarised): 23 s on 16 vCPUs (AMD EPYC).", "HSE06 DFPT permittivity and Born charges with their ground state (26 atoms, 12 k-points, further k-points of its own for the field's response, spin-polarised): 6.4 min on 32 vCPUs (AMD EPYC).", "Together these used 3.5 vCPU-hours."]}}